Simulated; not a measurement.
{"formula": "BaLa8Ir4", "space_group": "C2/m", "property": "Mössbauer parameters", "of": {"nucleus": "193Ir"}, "method": {"name": "r²SCAN", "program": "our DFT code", "known_error": "In our tests its isomer shifts missed 7 measured ones by 0.12 mm/s on average, of a range of 2.5, but none was in an alloy."}, "notes": ["The parameters are for atoms at rest. They are calculated with harder PAW data than usual. Velocities are for the γ ray of 73 keV. The splitting has the sign of eQVzz, for the ground level's tabulated quadrupole moment Q of +751 mb (Stone, IAEA, INDC(NDS)-0833, 2021). A site's number counts its element's sites in the structure's order.", "The hyperfine field rests on the calculated magnetic order, leaves out its orbital and dipolar parts, which can be as large, and isn't given as a value. It has hardly been tested at this nucleus, and may be several times off.", "The isomer shift is against Ir metal, from the density at the nucleus by a straight line that is fitted to the measured shifts of 7 sites. So few sites make the known error itself unsure, and five of them are complex ions, which we calculated in salts of our own choice. We have compared this nucleus's splitting with measurement in only one oxide, where they agreed.", "Spin–orbit coupling is left out, which can move the gradients at and beside Ir. In our tests it moved some heavy elements' by next to nothing, and Bi's in Bi₂Se₃ by over half.", "The gradients are those of the magnetic state, whose order, uneven filling of the orbitals or slight distortion can give a site a gradient or an asymmetry that the structure's symmetry forbids.", "In our repeats, our DFT code's and VASP's largest splittings of this nucleus differed by over a quarter in 8 of 34 crystals.", "Where the asymmetry is near 1, the signs and Vzz's axis say little."], "caution": "Some of these results are doubtful; see the notes after them.", "values": {"sites": {"Ir1": {"isomer_shift_mm_per_s": 3.68, "contact_hyperfine_field_T": null}, "Ir2": {"isomer_shift_mm_per_s": 3.72, "contact_hyperfine_field_T": null}}, "mean_isomer_shift_mm_per_s": 3.7}, "structure": {"cell": {"a": 20.757, "b": 4.307, "c": 14.142, "beta": 132.17}, "sites": [["Ba", "2a", 0, 0, 0], ["La", "4i", 0.043, 0, 0.728], ["La", "4i", 0.2889, 0, 0.9324], ["La", "4i", 0.3343, 0, 0.6487], ["La", "4i", 0.358, 0, 0.4034], ["Ir", "4i", 0.1455, 0, 0.4646], ["Ir", "4i", 0.3353, 0, 0.1785]], "relaxed_in": "r²SCAN", "starting_structure": "a calculated one from the Alexandria database"}, "ground_state": {"method": "r²SCAN", "program": "our DFT code", "energy_above_hull_meV_per_atom": 6, "magnetic_order": "ferromagnetic", "kind_of_order_is_decided_in_this_method": false}, "notes_on_the_results": {"notes": ["At Ir1, a coarser mesh of k-points changes the quadrupole splitting by 0.15 mm/s.", "At Ir1 the calculation gives a contact hyperfine field of +1.1 T, counted as positive along the crystal's net spin moment.", "At Ir2, a coarser mesh of k-points changes the quadrupole splitting by 0.13 mm/s.", "At Ir2 the calculation gives a contact hyperfine field of −1.7 T, counted as positive along the crystal's net spin moment.", "By Löwdin's projections, Ir1's d orbitals hold 8.11 electrons, and dxy + dx²−y² − (dxz + dyz)/2 − dz² is −0.01, with z along the axis of Vzz; Ir2's d orbitals hold 8.12 electrons, and dxy + dx²−y² − (dxz + dyz)/2 − dz² is 0.00, with z along the axis of Vzz. These counts move charge from anions to cations, so they compare only between sites with like neighbours, and to about 0.03 electron. A positive imbalance makes Vzz more positive, but uneven p orbitals, which aren't counted, often outweigh it.", "The remaining notes are on the crystal's structure and ground state.", "The magnetic order is undecided, since the lowest states are too close to rank with confidence. DFT often gives a metal weak moments that the real one lacks, so this one's may not be real."]}, "run_times": {"this_property": ["Our DFT code, r²SCAN single point with electric field gradients, 2 runs (13 atoms, spin-polarised, 800 eV cutoff): 8.8 min (192 k-points) and 16 min (432 k-points) on 16 vCPUs (AMD EPYC).", "Our DFT code, r²SCAN single point, 2 runs (13 atoms, 192 k-points, spin-polarised): 2.3 to 4.1 min each on 16 vCPUs (AMD EPYC).", "Together these used 8.2 vCPU-hours."]}}